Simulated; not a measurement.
{"formula": "K3FeF6", "space_group": "Fm-3m", "property": "band gap", "method": {"name": "HSE06, without phonons or spin–orbit coupling", "program": "dft", "known_error": "In our tests on 44 magnetic insulators of 3d metals, HSE06 missed the measured gap, mostly an edge of absorption, by 0.7 eV on average, and was usually too wide."}, "notes": ["Whether the gap is direct is judged in the zone of the magnetic cell, which is twice as large as the crystal's primitive cell and folds its bands.", "Excitations within a partly filled d shell can absorb light far below this gap.", "The remaining notes are on the crystal's structure and ground state.", "r²SCAN+U can choose the wrong magnetic order, or give one to a crystal that really has none."], "caution": "The crystal's structure or ground state is in some doubt; see the notes after the results.", "values": {"band_gap_eV": 5.42, "gap_type": "direct", "least_direct_gap_eV": 5.42, "sizes_of_the_largest_moments_within_atomic_spheres_μB": {"Fe": 4.12}}, "structure": {"cell": {"a": 8.787}, "sites": [["K", "4a", 0, 0, 0], ["K", "8c", 0.25, 0.25, 0.25], ["Fe", "4b", 0.5, 0.5, 0.5], ["F", "24e", 0.28, 0, 0]], "relaxed_in": "r²SCAN+U (U = 2.5 eV on Fe)", "starting_structure": "a calculated one from the Materials Cloud three-dimensional crystals database, as copied in the data set Massive Atomic Diversity"}, "ground_state": {"method": "r²SCAN+U", "program": "dft", "energy_above_hull_meV_per_atom": 34, "band_gap_eV": 4.06, "magnetic_order": "antiferromagnetic", "kind_of_order_is_decided_in_this_method": false}, "notes_on_the_results": {"notes": ["The remaining notes are on the crystal's structure and ground state.", "The crystal lies 34 meV per atom above another structure of this formula, one built by analogy with a form of Na₃FeF₆, in space group P2_1/c.", "The magnetic order is undecided, since the lowest states are too close to rank with confidence.", "The gap depends on the order: in r²SCAN+U and on the same k-points, another state, with a net moment of 5.0 μB per formula unit, has a gap that is 0.13 eV narrower."]}, "run_times": {"this_property": ["HSE06 single point with band energies (20 atoms, 25 k-points, bands at 5 k-points, spin-polarised): 52 s on 16 vCPUs (Intel Xeon)."]}}